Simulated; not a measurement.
{"formula": "Pb2DyUS6", "space_group": "R3", "property": "magnetic ground state among collinear orders", "method": {"name": "r²SCAN+rVV10", "program": "our DFT code", "known_error": "On compounds of Ce, Yb and the actinides in our tests, it told rightly whether a magnet has a net moment or is an antiferromagnet in 29 of 41, and gave moments to 30 of 43 that have no magnetic order. Its competing phases and elements may have used any of our builds. Put on one zero, their energies agreed within 0.13 meV per atom in nine of ten, but about one magnetic run in fifty ended in another state."}, "notes": ["The moments are spins alone, and a site's is that within a sphere whose radius is about 0.4 of its atom's shortest bond.", "A label such as S1 counts that element's sites, in the structure's order.", "The values with spin–orbit coupling rest on a further run, with no atom moved and the spins started along c. All the others leave it out. That run, and the one without it on the same k-points, are VASP's in r²SCAN, since our DFT code can't add it with our PAW files that hold 4f electrons in the core. VASP's hold them there too. A small change in an actinide's spin doesn't show that the coupling matters little.", "Dy is calculated as trivalent, with its 4f electrons held in the core, so their moment and levels are left out. Its PAW file is pslibrary's, regenerated with an added f projector that was set by agreement with VASP.", "A partly filled 5f shell has several states in r²SCAN, and a calculation can end in one that is up to 0.1 eV per atom above the lowest, with another gap and another ranking of the magnetic orders.", "The moments on uranium are the spins alone, without the orbital moment, which opposes the spin and is usually as large or larger. The real moments on uranium, and their order, may be quite different, or they may vanish.", "r²SCAN puts the filled 5f levels of uranium too high and the empty ones too low, so the real gap may be much wider than r²SCAN's.", "With spin–orbit coupling a gap in r²SCAN+rVV10 is usually too narrow, so it needn't be nearer the real one than the gap without.", "The ground state's values with spin–orbit coupling are our DFT code's without it, plus the changes that VASP finds in r²SCAN, since our DFT code can't add it with our PAW files that hold 4f electrons in the core."], "caution": "Some of these results are doubtful; see the notes after them.", "structure": {"cell": {"a": 7.149, "c": 17.965}, "sites": [["Pb", "3a", 0, 0, 0], ["Pb", "3a", 0, 0, 0.4967], ["Dy", "3a", 0, 0, 0.2092], ["U", "3a", 0, 0, 0.7062], ["S", "9b", 0.0669, 0.3396, 0.7816], ["S", "9b", 0.0692, 0.7129, 0.283]], "relaxed_in": "r²SCAN+rVV10", "starting_structure": "a calculated one from the Alexandria database"}, "values": {"magnetic_order_without_4f_moments": "antiferromagnetic", "kind_of_order_is_decided_in_this_method": true, "net_moment_without_4f_moments_μB_per_formula_unit": 0.0, "site_moments_without_4f_moments_μB": {"U": [1.19, -1.19], "S1": [0.04, -0.04], "S2": [0.04, -0.04]}, "with_spin_orbit": {"sizes_of_spin_moments_without_4f_moments_μB": {"U": 1.13}}, "without_it_on_the_same_k_points": {"sizes_of_spin_moments_without_4f_moments_μB": {"U": 1.19}}, "list_of_orders": [{"order": "the ground state's order (spins opposed in none of the U–U pairs at 7.15 Å and all at 7.27 Å)", "energy_meV_per_magnetic_atom": -1.3}, {"order": "spins opposed in 2/3 of the U–U pairs at 7.15 Å and 1/3 at 7.27 Å", "energy_meV_per_magnetic_atom": -1.3}, {"order": "spins opposed in 2/3 of the U–U pairs at 7.15 Å and 2/3 at 7.27 Å", "energy_meV_per_magnetic_atom": -0.2}, {"order": "parallel spins", "energy_meV_per_magnetic_atom": 0}]}, "ground_state": {"method": "r²SCAN+rVV10", "program": "our DFT code", "energy_above_hull_meV_per_atom": 48}, "notes_on_the_results": {"notes": ["By their coarse meshes of k-points, the list's energies can be several meV off.", "Spins are parallel out to 7.15 Å, and opposed in all of the U–U pairs at 7.27 Å and in all at 10.20 Å. The spins form alternating (001) layers, 6.0 Å apart. With its spins parallel, the net moment is 1.00 μB per formula unit, which counts the spin outside the spheres too. The spins lie 7.1 Å or more apart and hardly couple, so they would be paramagnetic at all but the lowest temperatures.", "This is the lowest state found from five collinear starts. The list's distances and energies, per U, are from rougher runs with fewer k-points, on the structure relaxed from parallel spins. With the full k-points, and relaxed only where that promised a gain, this state lies 0.9 meV per U below parallel spins. Relaxing this order promised next to no gain, so its structure is the one to which the parallel start relaxed. The list leaves out the state without moments, which lies at +655.", "The ground state's band edges weren't searched for again with spin–orbit coupling, so its gap with that may be too wide."]}}